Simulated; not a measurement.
{"formula": "CsRbGeSe2S", "space_group": "C2/m", "property": "Bader charges", "method": {"name": "r²SCAN+rVV10, with Bader's analysis of the density", "program": "our DFT code", "known_error": "In our tests on over 100 crystals, our DFT code's and VASP's mean charges of an element differed by 0.01 e in the median, and by about 0.3 e at most, in perchlorates, where our DFT code's match a calculation with all the electrons."}, "notes": ["Sites are numbered by element in the order of the structure's list, and are given only where an element's atoms differ by 0.05 e or more.", "A Bader charge is not an oxidation state: in a salt it's usually smaller, and in an alloy it also counts how the atoms share the space.", "Our own script averages the atoms' charges, and gives any maximum of the density on a bond between two like atoms of a non-metal or metalloid to those atoms.", "The remaining notes are on the crystal's structure and ground state.", "The gap in r²SCAN+rVV10 is typically 20 to 30% too narrow, by our tests."], "structure": {"cell": {"a": 13.741, "b": 7.157, "c": 10.031, "beta": 124.98}, "sites": [["Cs", "4i", 0.201, 0, 0.8285], ["Rb", "4i", 0.4209, 0, 0.6331], ["Ge", "4i", 0.124, 0, 0.19], ["Se", "4g", 0, 0.2487, 0], ["Se", "4i", 0.1161, 0, 0.4123], ["S", "4i", 0.2981, 0, 0.2359]], "relaxed_in": "r²SCAN+rVV10", "starting_structure": "a calculated one from the Open Quantum Materials Database"}, "values": {"mean_charges_e": {"Cs": 0.81, "Rb": 0.82, "Ge": 1.14, "Se": -0.86, "S": -1.05}, "charges_of_unlike_sites_e": {"Se1": -0.8, "Se2": -0.92}, "mean_basin_volumes_Å3": {"Cs": 39.2, "Rb": 29.2, "Ge": 15.3, "Se": 40.2, "S": 37.7}}, "ground_state": {"method": "r²SCAN+rVV10", "program": "our DFT code", "energy_above_hull_meV_per_atom": 0, "magnetic_order": "none"}, "run_times": {"this_property": ["Our DFT code, r²SCAN+rVV10 single point with Bader charges (12 atoms, 108 k-points): 26 s on 16 vCPUs (Intel Xeon)."]}}